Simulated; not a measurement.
{"material": "amorphous SiO₂/largely crystalline HfO₂ with an oxide layer of 75% Ti and 25% Sr", "family": "dipole layers between amorphous silica and largely crystalline hafnia", "design": {"dopant": "Ti", "codopant": "Sr", "share": 25}, "added_cations_1e14_per_cm2": {"Sr": 1.81, "Ti": 5.44}, "method": "Learned potentials made this structure. NEP89 quenched the two films, and PET-MAD relaxed them, and then, with every mass set to 25 u, melted the middle of the stack at 5000 K, held it at 3200 K for 4.5 ps, cooled it to 1400 K in 9 ps and then to 100 K, and relaxed it. r²SCAN at 500 eV (PAW, Γ point, dipole correction) then relaxed it for up to 12 steps, towards 0.12 eV/Å. Atoms tagged 0 stayed where the potentials put them, and those tagged 2 moved as one body. The undoped stacks' and crystalline oxides' values were calculated beforehand in the DFT code, with the same PAW files. A threshold shift is the vacuum step of a blank, which is the same stack with a layer of HfO₂, less this stack's.", "check_against_measurements": "This method missed its check: for six elements, differences between mean shifts were 0.32 V off, where 0.25 was allowed and predicting no change gives 0.44. That supports a large change's direction, and not its size. The other quantities are unchecked. Measured with Sr alone, in other stacks: the most negative of five caps of unknown dose (Kirsch et al., Applied Physics Letters, 2008), whose shifts were 0.25 to 0.6 V in size (Sivasubramani et al., VLSI Symposium 2007). Measured with Ti alone, in other stacks: about +0.25 V for 1 nm of its oxide (Maeng et al., Applied Physics Letters 96, 082905, 2010).", "limits": "There is no silicon channel, gate metal or fixed charge, and the layer was put at the interface by hand. The potentials have no explicit long-range electrostatics. PET-MAD's energies favour large dipoles more than r²SCAN's do, so it probably exaggerates differences between layers. The slab's free faces can set its gap. The melt's height is fixed by an assumed volume for each oxide, which the added thickness mostly repeats.", "note": "This is one small glass. Its step scatters from glass to glass by 0.6 to 1.2 V, depending on the layer, so only the mean of many is a prediction. A state's shares are as the DFT code divides it among the atoms, and another division would give other shares.", "zero_of_the_shifts": "The blank only adds HfO₂ to HfO₂, which should shift nothing, yet its vacuum step lies 0.26 ± 0.05 V from that of the stack with no layer, for an unknown cause. So the zero of these shifts is unsure by about that much, and those from the blank were mostly more negative than the measured ones.", "threshold_shift_of_all_cells_V": {"mean": -0.443, "standard_error": 0.079, "cells": 128, "mean_from_the_stack_with_no_layer": -0.178}, "r2SCAN": {"vacuum_step_hafnia_less_silica_eV": -2.028, "slab_gap_eV": 2.195, "highest_filled_state_shares": {"O": 0.93, "Si": 0.03, "Hf": 0.0, "Ti": 0.02, "Sr": 0.02}, "lowest_empty_state_shares": {"O": 0.21, "Si": 0.0, "Hf": 0.03, "Ti": 0.75, "Sr": 0.0}, "threshold_shift_V": 0.645, "largest_force_left_eV_per_angstrom": 0.213, "dopants": {"Sr": {"effective_coordination_number": 4.72, "oxygen_bond_angstrom": 2.554, "share_of_its_oxygens_on_Si": 0.5, "share_of_its_oxygens_on_Hf": 0.33}, "Ti": {"effective_coordination_number": 4.62, "oxygen_bond_angstrom": 1.889, "share_of_its_oxygens_on_Si": 0.38, "share_of_its_oxygens_on_Hf": 0.62}}, "Si_O_Si_bridges": 41, "oxygens_on_one_Si": 14, "O_O_bonds": 0}, "structure_from_the_learned_potentials": {"cell_angstrom": [10.5, 10.5, 29.0], "elements": "O O O O O O O O Si O Si O O O Si O Si O O Si O Si O O Si Si Si O O O Si O O O Si O Si O O O Si O O O O O O O O Si Si Si Si O Si O O O O Si O O Si O Si O Si O O O Si Si Hf O O Hf Hf O O O O Hf O O O O O Hf O Hf O O O O Hf O O Hf O Hf O Hf O O O O O O Hf O O O O Hf Hf Hf O Hf O O Hf O O O Hf O Hf O O O Hf Hf O O Hf O Hf O O O Hf O Hf O O Ti Ti Ti Ti Ti Sr O O O O Ti O O O O O Sr O O O O", "tags": "0010101011011011001010000001111001010101011010001010001011110011101010112121222212122121111211212112121222112222121121221121221221221121111212111111111111111111111111", "positions_angstrom": [[5.346, 7.885, 5.536], [6.791, 5.822, 5.937], [7.869, 10.275, 10.499], [0.037, 2.566, 6.752], [8.208, 4.052, 16.253], [3.437, 4.273, 8.171], [5.565, 3.772, 11.75], [1.665, 0.792, 5.784], [4.661, 10.342, 12.64], [7.178, 2.231, 10.249], [1.586, 2.216, 6.546], [7.128, 4.809, 9.789], [2.248, 7.343, 11.859], [2.336, 8.826, 7.282], [8.07, 1.063, 9.51], [1.488, 3.139, 9.784], [7.77, 0.373, 6.384], [4.191, 5.452, 5.912], [3.034, 3.214, 12.505], [1.474, 7.513, 7.759], [4.96, 1.37, 12.274], [8.383, 5.905, 6.206], [7.542, 0.557, 7.98], [5.347, 9.317, 7.732], [9.937, 8.491, 5.996], [5.214, 8.133, 8.847], [2.143, 9.734, 5.921], [10.497, 3.022, 11.806], [5.676, 9.395, 11.841], [3.942, 8.194, 9.835], [1.474, 0.014, 12.413], [5.153, 6.782, 7.932], [8.458, 3.424, 8.071], [1.084, 1.164, 13.502], [2.932, 2.97, 8.986], [3.071, 10.107, 12.549], [5.375, 6.476, 6.334], [7.611, 9.197, 14.2], [8.534, 5.994, 7.831], [3.652, 5.654, 10.657], [9.028, 3.075, 6.573], [0.221, 8.036, 16.626], [9.72, 4.852, 10.012], [8.937, 9.77, 6.085], [7.905, 7.991, 11.924], [9.098, 7.178, 5.459], [3.725, 9.862, 5.48], [1.899, 6.135, 6.979], [9.646, 1.552, 9.66], [8.52, 4.809, 8.941], [7.026, 8.99, 11.002], [2.922, 4.879, 6.74], [5.168, 9.394, 6.104], [10.449, 7.977, 7.45], [0.789, 9.504, 16.667], [0.84, 8.941, 5.217], [6.568, 8.152, 9.715], [1.25, 0.771, 10.983], [0.588, 9.207, 12.61], [0.462, 2.101, 10.499], [6.382, 10.398, 5.671], [2.355, 1.893, 7.932], [2.899, 7.011, 10.382], [4.017, 2.45, 10.052], [6.993, 3.696, 10.963], [8.192, 1.866, 5.876], [4.296, 2.711, 11.635], [2.261, 3.598, 5.948], [1.658, 7.169, 9.315], [8.988, 4.465, 5.721], [9.754, 4.493, 11.616], [8.125, 7.783, 13.52], [4.028, 2.455, 23.358], [10.127, 0.153, 16.786], [2.739, 4.208, 23.728], [3.236, 3.478, 16.519], [1.362, 4.207, 22.258], [0.24, 9.458, 21.962], [8.02, 5.951, 21.768], [8.014, 9.452, 21.767], [2.507, 4.415, 14.88], [4.024, 9.455, 23.359], [1.503, 9.905, 18.103], [5.493, 5.956, 21.96], [5.179, 7.706, 23.779], [7.062, 4.21, 20.044], [2.766, 9.456, 21.776], [5.744, 4.369, 18.245], [6.744, 7.74, 16.382], [2.641, 5.932, 19.182], [9.261, 0.416, 19.676], [7.984, 7.704, 23.72], [6.871, 0.504, 16.262], [2.57, 7.122, 17.482], [1.362, 7.708, 22.26], [4.535, 9.001, 19.204], [2.734, 0.706, 23.73], [2.728, 9.518, 19.699], [9.286, 7.9, 19.537], [4.03, 5.955, 23.356], [9.292, 2.288, 18.073], [6.613, 4.207, 22.253], [4.096, 1.491, 17.114], [10.425, 7.708, 23.783], [5.18, 4.206, 23.781], [2.736, 7.708, 23.731], [10.064, 5.754, 16.24], [1.743, 4.273, 20.161], [9.273, 9.455, 23.351], [2.77, 5.959, 21.775], [0.242, 2.458, 21.962], [5.489, 9.458, 21.963], [1.81, 7.0, 14.5], [9.275, 2.457, 23.352], [5.479, 0.482, 18.342], [3.597, 0.19, 15.665], [5.176, 0.707, 23.783], [2.616, 2.466, 19.676], [7.983, 0.708, 23.716], [10.423, 0.707, 23.78], [10.288, 3.941, 17.203], [7.06, 9.464, 18.363], [7.986, 4.209, 23.729], [7.185, 5.963, 18.006], [6.606, 0.708, 22.251], [8.017, 2.465, 21.768], [8.08, 5.98, 15.962], [0.245, 5.959, 21.967], [10.427, 4.205, 23.782], [4.826, 9.462, 16.808], [1.36, 0.707, 22.258], [9.274, 5.955, 23.354], [1.398, 0.763, 20.138], [4.999, 4.353, 16.411], [6.609, 7.707, 22.25], [6.832, 7.654, 20.107], [5.816, 7.766, 18.254], [1.919, 7.657, 20.07], [3.93, 0.881, 19.636], [2.768, 2.454, 21.776], [8.392, 6.063, 19.708], [5.49, 2.458, 21.962], [7.928, 2.27, 19.619], [9.671, 4.836, 18.946], [2.996, 2.012, 15.026], [1.669, 2.872, 14.023], [6.433, 9.462, 15.574], [0.761, 7.369, 13.027], [1.351, 6.584, 16.247], [0.126, 0.911, 18.485], [8.794, 1.632, 15.266], [8.196, 4.071, 12.025], [1.723, 4.848, 17.395], [3.842, 3.72, 18.671], [1.337, 2.351, 18.042], [8.193, 9.292, 19.796], [1.892, 9.788, 15.542], [6.743, 0.707, 20.145], [6.393, 2.403, 18.315], [4.971, 10.096, 14.262], [0.037, 5.626, 12.418], [3.736, 5.594, 13.013], [9.639, 7.568, 13.974], [7.381, 6.454, 14.135], [4.675, 6.113, 18.908], [0.324, 3.025, 15.356]]}, "structure_after_r2SCAN": {"cell_angstrom": [10.5, 10.5, 29.0], "elements": "O O O O O O O O Si O Si O O O Si O Si O O Si O Si O O Si Si Si O O O Si O O O Si O Si O O O Si O O O O O O O O Si Si Si Si O Si O O O O Si O O Si O Si O Si O O O Si Si Hf O O Hf Hf O O O O Hf O O O O O Hf O Hf O O O O Hf O O Hf O Hf O Hf O O O O O O Hf O O O O Hf Hf Hf O Hf O O Hf O O O Hf O Hf O O O Hf Hf O O Hf O Hf O O O Hf O Hf O O Ti Ti Ti Ti Ti Sr O O O O Ti O O O O O Sr O O O O", "tags": "0010101011011011001010000001111001010101011010001010001011110011101010112121222212122121111211212112121222112222121121221121221221221121111212111111111111111111111111", "positions_angstrom": [[5.346, 7.885, 5.536], [6.791, 5.822, 5.937], [7.887, 10.271, 10.482], [0.037, 2.566, 6.752], [8.75, 4.318, 15.958], [3.437, 4.273, 8.171], [5.647, 3.748, 11.729], [1.665, 0.792, 5.784], [4.789, 10.324, 12.593], [7.297, 2.244, 10.266], [1.586, 2.216, 6.546], [7.144, 4.825, 9.802], [2.295, 7.348, 11.85], [2.336, 8.826, 7.282], [8.118, 1.046, 9.486], [1.542, 3.062, 9.864], [7.77, 0.373, 6.384], [4.191, 5.452, 5.912], [3.172, 3.119, 12.387], [1.474, 7.513, 7.759], [5.13, 1.302, 12.084], [8.383, 5.905, 6.206], [7.542, 0.557, 7.98], [5.347, 9.317, 7.732], [9.937, 8.491, 5.996], [5.214, 8.133, 8.847], [2.143, 9.734, 5.921], [10.442, 2.951, 11.767], [5.774, 9.267, 11.874], [3.953, 8.215, 9.841], [1.581, -0.003, 12.514], [5.153, 6.782, 7.932], [8.458, 3.424, 8.071], [1.236, 1.217, 13.548], [2.932, 2.97, 8.986], [3.195, 10.111, 12.481], [5.375, 6.476, 6.334], [7.886, 9.336, 13.89], [8.534, 5.994, 7.831], [3.699, 5.672, 10.62], [9.028, 3.075, 6.573], [0.632, 8.37, 16.61], [9.745, 4.838, 9.989], [8.937, 9.77, 6.085], [8.094, 7.935, 11.77], [9.098, 7.178, 5.459], [3.725, 9.862, 5.48], [1.899, 6.135, 6.979], [9.711, 1.476, 9.601], [8.52, 4.809, 8.941], [7.106, 8.946, 10.952], [2.922, 4.879, 6.74], [5.168, 9.394, 6.104], [10.449, 7.977, 7.45], [1.361, 9.746, 16.4], [0.84, 8.941, 5.217], [6.588, 8.127, 9.682], [1.211, 0.666, 11.061], [0.699, 9.176, 12.841], [0.48, 2.008, 10.514], [6.382, 10.398, 5.671], [2.355, 1.893, 7.932], [2.926, 7.017, 10.357], [4.11, 2.44, 9.948], [7.086, 3.702, 10.965], [8.192, 1.866, 5.876], [4.432, 2.645, 11.517], [2.261, 3.598, 5.948], [1.671, 7.172, 9.318], [8.988, 4.465, 5.721], [9.815, 4.471, 11.586], [8.177, 7.801, 13.385], [4.595, 2.757, 23.146], [10.765, 0.442, 16.499], [3.306, 4.51, 23.516], [3.694, 3.642, 16.381], [1.93, 4.509, 22.046], [0.807, 9.76, 21.749], [8.587, 6.252, 21.555], [8.582, 9.754, 21.554], [3.055, 4.423, 14.657], [4.592, 9.757, 23.146], [2.315, 10.284, 17.68], [6.06, 6.258, 21.748], [5.746, 8.007, 23.567], [7.426, 4.541, 19.892], [3.333, 9.758, 21.563], [6.206, 4.665, 18.027], [7.353, 8.074, 16.255], [3.184, 6.211, 19.017], [9.923, 0.566, 19.414], [8.551, 8.006, 23.507], [7.421, 0.717, 15.987], [3.021, 7.39, 17.36], [1.929, 8.01, 22.048], [5.12, 9.287, 19.119], [3.301, 1.008, 23.517], [3.302, 9.803, 19.481], [9.838, 8.05, 19.323], [4.597, 6.257, 23.144], [9.811, 2.413, 17.774], [7.181, 4.509, 22.041], [4.729, 1.776, 16.96], [10.992, 8.01, 23.571], [5.748, 4.508, 23.568], [3.303, 8.01, 23.519], [10.376, 6.113, 16.536], [2.242, 4.556, 19.962], [9.84, 9.757, 23.138], [3.337, 6.261, 21.562], [0.81, 2.76, 21.75], [6.056, 9.76, 21.751], [1.927, 6.933, 14.465], [9.842, 2.759, 23.139], [6.112, 0.833, 18.24], [4.006, 0.29, 15.758], [5.743, 1.009, 23.57], [3.138, 2.742, 19.492], [8.55, 1.01, 23.503], [10.99, 1.008, 23.567], [10.675, 4.174, 16.998], [7.64, 9.775, 18.241], [8.553, 4.511, 23.516], [7.668, 6.188, 17.776], [7.173, 1.009, 22.038], [8.584, 2.766, 21.555], [8.486, 6.256, 15.684], [0.813, 6.26, 21.754], [10.995, 4.507, 23.569], [5.402, 9.675, 16.756], [1.927, 1.009, 22.046], [9.842, 6.256, 23.141], [1.961, 1.017, 19.895], [5.437, 4.576, 16.223], [7.176, 8.009, 22.037], [7.393, 7.88, 19.908], [6.365, 8.079, 18.099], [2.455, 7.973, 19.879], [4.503, 1.195, 19.461], [3.335, 2.755, 21.564], [8.864, 6.276, 19.48], [6.058, 2.76, 21.75], [8.544, 2.759, 19.383], [9.869, 4.62, 18.986], [3.215, 2.015, 15.086], [2.066, 2.914, 13.969], [6.876, 9.699, 15.372], [0.892, 7.303, 13.02], [1.661, 6.85, 16.278], [0.697, 1.179, 18.195], [9.32, 1.824, 14.907], [8.247, 4.137, 12.043], [2.128, 5.099, 17.201], [4.315, 4.046, 18.501], [1.9, 2.636, 17.826], [8.841, 9.537, 19.59], [2.415, 9.757, 15.206], [7.36, 1.116, 19.946], [7.013, 2.759, 18.083], [5.203, 10.258, 14.204], [0.128, 5.586, 12.388], [4.208, 5.658, 12.914], [9.584, 7.321, 14.09], [7.222, 6.644, 14.03], [5.184, 6.434, 18.696], [0.718, 3.331, 15.214]]}, "run_times": ["melt and quench of 2 cells with the learned potential PET-MAD, 64 runs (166 atoms): 2,059 to 6,243 s each on 4 vCPUs (AMD EPYC, Intel Xeon).", "r²SCAN relaxation, 128 runs (166 atoms): 95 to 902 s each on 16 vCPUs (AMD EPYC, Intel Xeon).", "HSE06 single point, 4 runs (166 atoms): 474 to 616 s each on 16 vCPUs (AMD EPYC)."]}